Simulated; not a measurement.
{"formula": "AcPt2Si2", "space_group": "P4/nmm", "property": "optical response and colour of a metal", "method": {"name": "r²SCAN", "program": "dft", "known_error": "In our tests on 21 metals, its reflectance near 633 nm missed the measured one by 4 percentage points in the median, but by 19 to 28 in copper, TiN and AuAl₂, and in an earlier test by 38 in VN."}, "notes": ["The spectrum is that of independent particles, without local fields or spin–orbit coupling. The free electrons' damping isn't calculated, but taken as 0.1 eV. The transitions between bands are smeared by 0.1 eV, and their lifetimes, which would smooth peaks and dips, are left out.", "A reflectance is a flat surface's at normal incidence, and the colour is that of its mirror reflection in daylight. They and ε are means over polarisations. The film is free-standing and has that mean ε, and the sunlight is AM1.5G. The sphere is far smaller than the wavelength, and a value for a range is a mean over photon energy. The dip is the lowest clear local minimum from 390 to 750 nm, and its place is only rough.", "The lowest plasmon is taken as the first energy at which ε₁ rises through zero with an ε₂ under 2, or under 5 if that zero is sharp. The strongest peak of energy loss can lie far higher. Over 8 eV ε₁ often grazes zero, so the plasmon can be many eV wide, and another zero could have counted. Its energy hasn't been tested against measurement."], "values": {"unscreened_plasma_energy_of_free_electrons_eV": 4.58, "least_unscreened_plasma_energy_over_polarisations_eV": 2.16, "polarisation_of_plasmon_and_onset": "across c", "lowest_plasmon_eV": 14.84, "interband_onset_eV": null, "reflectance_percent": {"450 nm": 33, "550 nm": 46, "633 nm": 51, "650 nm": 52}, "permittivity_at_633_nm": {"ε1": -2.6, "ε2": 13}, "dip_in_reflectance": {"wavelength_nm": 450, "reflectance_percent": 33}, "interband_ε2": {"0.5 eV": 55, "0.75 eV": 41, "1 eV": 29, "1.25 eV": 21, "1.5 eV": 15, "2 eV": 12, "3 eV": 9.8, "5 eV": 8.2}, "plasmonic_quality_−ε1/ε2_at_633_nm": 0.21, "colour_CIELAB": {"L*": 73, "a*": 2, "b*": 13, "C*": 14}, "sunlight_absorbed_by_an_opaque_piece_percent": 43, "daylight_through_a_10_nm_film_percent": 40, "width_of_hyperbolic_range_eV": 0.0, "absorption_of_a_small_sphere_in_water_um2_per_um3": {"400 to 700 nm": 22, "700 to 1350 nm": 7.3}, "mean_interband_ε2_from_800_to_2500_nm": 31}, "structure": {"origin_choice": 2, "cell": {"a": 4.38, "c": 10.011}, "sites": [["Ac", "2c", 0.25, 0.25, 0.2555], ["Pt", "2a", 0.75, 0.25, 0], ["Pt", "2c", 0.25, 0.25, 0.6174], ["Si", "2b", 0.75, 0.25, 0.5], ["Si", "2c", 0.25, 0.25, 0.8755]], "relaxed_in": "r²SCAN", "starting_structure": "a calculated one from the Alexandria database"}, "ground_state": {"method": "r²SCAN", "program": "dft", "energy_above_hull_meV_per_atom": 0, "magnetic_order": "none"}, "notes_on_the_results": {"notes": ["The free electrons' plasma energy is 4.58 eV (5.4 across c and 2.2 along c). The plasmon is given for light polarised across c, where the crystal conducts best. That polarisation's ε₁ first rises through zero at 2.41 eV, but with an ε₂ of 9.7 that is too damped to count as a plasmon. The lowest zero that is sharp, or has little loss, is the plasmon at 14.84 eV.", "For light polarised across c, the ε₂ of the transitions between bands is already over 1 at 0.3 eV, the lowest energy that is looked at, so no onset is given. A clear window, in which it stays under 1 just above the plasmon, is looked for only where the plasmon lies under 5 eV.", "At 633 nm, depending on the polarisation, it reflects 49% across c and 56% along c, a contrast of 7 points.", "Between 0.5 and 5 eV, a small sphere of it in water absorbs with its most prominent peak at 2.45 eV, where its cross-section for each volume is 26 μm² per μm³ and ε is −0.06 + 6.4i for the polarisation that absorbs most. By 5 eV that cross-section has risen further, to 46. The sphere's plasmon needs ε₁ near −3.5 and a small ε₂.", "From 0.3 eV, the lowest energy that is looked at, to 0.65 eV, ε₁ is negative for one polarisation and positive for another, and that is the widest of several such stretches. But to count as hyperbolic it has to be larger in size than ε₂ in both, and no such range is 0.05 eV wide. Within that stretch it comes nearest at 0.47 eV, where ε is −111 + 67i across c and 28 + 89i along c."]}, "run_times": {"this_property": ["r²SCAN single point with independent-particle optics (10 atoms, 294 k-points, 100 empty bands, k·p interpolation between the k-points): 50 min on 4 vCPUs (Intel Xeon)."]}}